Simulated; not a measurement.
{"formula": "MgTiO3", "space_group": "R3c", "property": "point defect", "of": {"defect": "Li on Mg's site"}, "method": {"name": "r²SCAN supercell at one k-point, searched from several starting structures in PBEsol, relaxed in VASP, given its energies by single points in our DFT code, corrected for its size, and set against HSE06's band edges", "program": "VASP 6.6.1 for the supercells' structures, with our DFT code for their energies, our DFT code for the band edges and the permittivity, and pydefect 0.10.1 for the correction", "known_error": "Twenty-four acceptors' levels were 0.26 eV from measured ones on average, and mostly too deep, and localised holes were up to 0.8 eV too deep; formation energies were 0.5 eV off for Schottky and Frenkel pairs, nearly all in halides, and a like calculation of neutral oxygen vacancies was 0.8 eV off. All those tests but the oxygen vacancies' had VASP's energies for the supercells, and not our DFT code's. The cells weren't relaxed again in our DFT code, which would usually change the energies only slightly. A capture's relaxation and emission peak are more sensitive to that."}, "notes": ["Charges from +3 to −1 were calculated, in a supercell of 80 atoms whose images lie 10.1 Å apart. There, at one mean-value k-point, away from Γ, VASP relaxed 14 defect structures with PBEsol, and then, with r²SCAN, the best at each charge that the defect held. A relaxation stops, often at its first step in the second functional, once it is predicted to gain under 4 meV more in the first or 8 meV in the second, and that gain is counted. One that runs out of steps may have up to 50 meV left. The size correction (after Kumagai and Oba) uses a static permittivity of 17 to 24 by axis.", "The remaining notes are on the crystal's structure and ground state.", "In a wide-gap oxide of Ti, V, Nb, Ta, Mo or W, the gap in r²SCAN is typically 0 to 15% below the measured edge of absorption, by our tests."], "caution": "Some of these results are doubtful; see the notes after them.", "values": {"host_band_gap_eV": 5.11, "stable_charges": null, "transition_levels": [{"charges": "+3/+2", "above_valence_band_eV": 0.77, "below_conduction_band_eV": 4.34}, {"charges": "+2/+1", "above_valence_band_eV": null, "below_conduction_band_eV": null}, {"charges": "+1/0", "above_valence_band_eV": null, "below_conduction_band_eV": null}, {"charges": "0/-1", "above_valence_band_eV": 0.94, "below_conduction_band_eV": 4.17, "kind": "hole localised at the defect"}], "formation_energy_with_fermi_level_at_valence_band_top_eV": {"+3": null, "+2": null, "+1": null, "0": 2.09, "-1": 3.04}, "formation_energy_with_fermi_level_in_mid_gap_eV": 0.48, "growth_for_these_energies": {"favours_the_defect": "most", "chemical_potentials_from_elements_at_0_K_eV": {"Li": -3.02, "Mg": -4.91}, "in_equilibrium_with": ["O₂ gas at 1000 K and 1 bar", "solid MgTi₂O₅ from the Materials Project", "solid Li₂TiO₃ from the Materials Project"]}, "unpaired_electrons": {"+3": null, "+2": null, "+1": 0, "0": 1, "-1": 0}, "capture_of_a_carrier": {"charge_before": 0, "captures": "electron", "zero_phonon_line_eV": 4.17, "relaxation_energy_eV": 1.22, "mean_phonon_energy_meV": 60, "huang_rhys_factor": 20.4, "classical_barrier_to_nonradiative_capture_eV": 1.78, "emission_peak_if_radiative_eV": 2.95, "emission_width_at_300_K_eV": 0.7}}, "structure": {"cell": {"a": 5.069, "c": 13.74}, "sites": [["Mg", "6a", 0, 0, 0], ["Ti", "6a", 0, 0, 0.2141], ["O", "18b", 0.0426, 0.3465, 0.2735]], "relaxed_in": "r²SCAN", "starting_structure": "a calculated one from the Materials Cloud three-dimensional crystals database, as copied in the data set Massive Atomic Diversity"}, "ground_state": {"method": "r²SCAN", "program": "our DFT code", "energy_above_hull_meV_per_atom": 21, "magnetic_order": "none"}, "notes_on_the_results": {"notes": ["Aligned by the mean electrostatic potential, HSE06's valence-band top lies 0.71 eV below r²SCAN's, and its conduction-band bottom 0.54 eV above r²SCAN's, whose gap is 3.86 eV with the supercell's settings. Unless it is said below, a deep level stays put while those edges move, so its depth changes by that edge's shift.", "The formation energies and levels are from single points in our DFT code with r²SCAN, at the same k-point, on the structures that VASP relaxed: the perfect cell's and the defect's at charges of +3, +2, +1 and −1, and also as the trapped hole distorts it. The elements' energies are our DFT code's too, as the chemical potentials are. The structures, the spins, the orbitals that decide which states count and the relaxation that follows a capture are VASP's. So are r²SCAN's own gap and band edges above, and the energy by which the perfect crystal traps a carrier, which therefore compares only roughly with the energies here.", "At the level (0/−1) the hole is localised on a single O (one with 1 Li, 1 Mg and 2 Ti neighbours). Its energy is taken from the orbital that it empties, in the distorted cell with that orbital filled, since r²SCAN would spread it out, and moves with the valence-band top from r²SCAN to HSE06.", "At a charge of −1, it has 6 O at 2.05 to 2.23 Å, where Mg had 6 O at 2.05 to 2.14 Å. At a charge of +2, with one unpaired electron and 52% of the atoms' spin on one O, it has 4 O at 1.84 to 1.96 Å, where Mg had 6 O at 2.05 to 2.14 Å (of which 2 O are now 2.46 to 2.69 Å away), and lies 0.6 Å off the site, and one O atom has moved 1.5 Å off its site. At a charge of +3, it has 3 O at 1.82 to 1.88 Å, where Mg had 6 O at 2.05 to 2.14 Å (of which 3 O are now 2.45 to 2.72 Å away), and lies 0.9 Å off the site, and one O atom has moved 1.6 Å towards the defect's site. At a charge of 0 the defect has the localised hole. 71% of its orbital is on one O. The O's 2 bonds to Ti, of 1.82 to 2.09 Å, lengthen by between 0.10 and 0.22 Å, its bond to Mg, of 2.02 Å, hardly changes, and its bond to Li, of 2.22 Å, lengthens by 0.16 Å.", "These energies put the crystal 1 meV per atom above its competing phases of other formulas, which is within the functional's error, so it is taken as level with them, which narrows the chemical potentials' range or fixes them.", "At a charge of 0 the defect can capture an electron from the conduction-band bottom, which frees 4.17 eV. The atoms then move, by 2.0 amu^½ Å in mass-weighted distance, and give 1.22 eV to phonons, so the emission peaks at 2.95 eV. Of that relaxation, 0.33 eV is the correction for the cell's size, mostly for the ions' polarisation beyond it. The motion and its forces are only those within the cell. By the forces that set off that motion, the phonons' mean energy is 60 meV, and so the Huang–Rhys factor is 20. That makes the band 0.64 eV wide at half its height in the cold, and 0.70 eV at 300 K. The two states' parabolas cross 1.8 eV up, which is the classical barrier to capture without light. Any error in HSE06's gap passes into these energies. Stiff modes rule the phonons' mean energy, so the Huang–Rhys factor is a lower bound. The electron is taken from its band's edge, though by this method it first traps itself in this crystal, by 0.50 eV, which would lower the zero-phonon line by as much. In our tests in GaN, this method's emission peaks were 0.15 to 0.9 eV too low.", "The closed shell at a charge of +1 came out unstable beside a stable open one, from whose structure it wasn't started. So a lower form or spin of it may have been missed, and its energy and levels aren't settled. By this method a hole also traps itself in the perfect crystal, by 0.64 eV, so no more than the rest of its depth binds it to the defect.", "These numbers aren't settled, and are only for information. With the Fermi level at the valence-band top, the formation energy came out at 1.77 eV at a charge of +1.", "O₂ is taken as no richer than at 1000 K and 1 bar, and all else is at 0 K. With the Fermi level near enough to the valence-band top, or less than 2.07 eV below the conduction-band bottom, its energy is below zero, so it would form until it had pushed the Fermi level back.", "By this method, the last hole at a charge of +3 is bound hardly more deeply, if at all, than one that traps itself in the perfect crystal, which gains 0.64 eV with its self-interaction avoided. So it may belong or pass to the host, and that charge may not be stable. Its structure at a charge of +1 isn't described here, and may differ by bonds that are broken or made. This Li has no valence electron left to give once the defect's charge is −1, so at +3 the further holes are on the host's atoms, some of which may have formed a new bond. Only the nearest neighbours are listed, so longer bonds may be left out. In such a compound of Ti, HSE06's gap may be too wide as well as too narrow, and the levels' depths err with it. The edges' error also passes into the formation energies of charged states, and of those with a shallow or localised carrier.", "With two or more holes, this defect may have a lower structure than the search found, since two O atoms can then bond, and not every pair was tried. So the values that this is likeliest to change aren't given, and the others are for the structures that were found.", "The remaining notes are on the crystal's structure and ground state.", "The crystal lies 21 meV per atom above another structure of this formula, a measured one (COD 9003758) in space group R-3."]}, "run_times": {"this_property": ["Our DFT code, r²SCAN single point, 7 runs: from 6 s (10 atoms, 108 k-points) to 81 s (80 atoms, 1 k-point, spin-polarised, charged cell) on 4 vCPUs, summing to 4.6 min.", "Our DFT code, HSE06 single point with band energies (10 atoms, 4×4×4 k-mesh, bands at 4 k-points): 18 s on 16 vCPUs (AMD EPYC).", "Our DFT code, r²SCAN single point with band energies, 2 runs (10 atoms, 6×6×6 k-mesh): 10 s (bands at 4 k-points) and 10 s (bands at 18 k-points) on 4 vCPUs.", "Our DFT code, r²SCAN DFPT Γ-point phonons, permittivity and Born charges with their ground state (10 atoms, 108 k-points, further k-points of its own for the field's response): 14 s on 16 vCPUs (AMD EPYC).", "pydefect, finite-size charge corrections, 23 runs: 2 to 4 s each on 4 vCPUs (AMD EPYC), summing to 65 s.", "Its runs, timed or not, include those on the perfect crystal, and any on an element, but not those behind its hull of competing phases."]}}